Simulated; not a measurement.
{"formula": "Ca6Cu2Sn", "space_group": "Immm", "property": "orbital make-up of the electronic states", "method": {"name": "r²SCAN, with Löwdin's projections of the states", "program": "our DFT code", "known_error": "In our tests on 61 crystals, our DFT code and VASP agreed within 0.05 eV on a centre and 1 point on a share nine times in ten, but another choice of orbitals often changes a share by 10 to 60% of itself, and typically moves a centre by 0.1 eV, or by 0.3 for an early metal's d and 0.7 for a metal's p."}, "notes": ["Our DFT code projects the states on free atoms' orbitals, made orthogonal by Löwdin's method, and our own script averages over energy, so counts and shares are approximate.", "A shell's centre is the mean energy of the middle 80% of its filled states, over all its element's atoms, and its marks are the means around their 10% and 90% points. Its count includes its share of the bonds, so a formally empty shell has one too.", "Energies are from the Fermi level, and states are counted down to −12 eV, or −17 for Sn 5s and Sn 5p. A shell may have gaps between its marks, so its centre is a mean and needn't be a level. Weight in a distant band can pull a mark far out, and the centre too.", "Densities of states are of both spins, and are converged to about 5%, except beside narrow peaks and in dips. Those at the Fermi level are averaged over about 0.1 eV, so beside a steep edge they take in its tail.", "The rest of the states lies in shells that aren't named, such as most elements' outer s, or in no orbital, as between the atoms. Most metals' empty p shells aren't projected on, so their neighbours' counts and shares take in part of that weight.", "The empty d shell of Ca is projected on for the shares, and not for the counts.", "The d shell of Ca is wide enough to take in part of the neighbours' states, so its weight at the Fermi level can be too high.", "These states are calculated without spin–orbit coupling, which would split Sn 5p."], "values": {"filled_shells": {"Cu 3d": {"electrons_per_atom": 9.9, "centre_eV": -2.99, "lower_mark_eV": -3.4, "upper_mark_eV": -2.5}, "Sn 5s": {"electrons_per_atom": 1.8, "centre_eV": -7.02, "lower_mark_eV": -7.3, "upper_mark_eV": -4.2}, "Sn 5p": {"electrons_per_atom": 4.4, "centre_eV": -1.58, "lower_mark_eV": -2.8, "upper_mark_eV": -0.5}}, "states_at_the_fermi_level_per_eV_per_atom": 0.5, "mean_states_per_eV_per_atom_in_ranges_from_the_fermi_level": {"−1.5 to 0 eV": 0.52, "−0.3 to 0 eV": 0.52, "0 to 0.3 eV": 0.6, "0 to 1.5 eV": 0.76}, "shares_at_the_fermi_level_percent": {"Ca 3d": 56, "Sn 5p": 6, "Cu 3d": 2, "the rest": 36}, "states_at_the_fermi_level_per_eV_per_atom_of_its_element": {"Ca 3d": 0.42, "Cu 3d": 0.042, "Sn 5s": 0.012, "Sn 5p": 0.26}}, "structure": {"cell": {"a": 9.702, "b": 10.337, "c": 10.548}, "sites": [["Ca", "8l", 0, 0.2979, 0.2356], ["Ca", "8m", 0.2038, 0, 0.1752], ["Ca", "8n", 0.2835, 0.3154, 0], ["Cu", "4g", 0, 0.1224, 0], ["Cu", "4i", 0, 0, 0.3864], ["Sn", "2b", 0, 0.5, 0.5], ["Sn", "2d", 0.5, 0, 0.5]], "relaxed_in": "r²SCAN", "starting_structure": "a calculated one from the Alexandria database"}, "ground_state": {"method": "r²SCAN", "program": "our DFT code", "energy_above_hull_meV_per_atom": 47, "magnetic_order": "none"}, "notes_on_the_results": {"notes": ["Within 1.5 eV of the Fermi level the density of states, per eV and atom and averaged over about 0.1 eV, is highest (1.17) at the upper end of that range. Within 1.5 eV of the Fermi level it is lowest (0.21) at −1.40 eV."]}, "run_times": {"this_property": ["Our DFT code, r²SCAN single point with density of states, 2 runs (18 atoms, 5×5×5 k-mesh, 10×10×10 k-mesh for the density of states): 72 to 79 s each on 16 vCPUs (AMD EPYC).", "Of these, the runs added for the analysis of the shells (methods run: r²SCAN) used 21 vCPU-minutes.", "Of these, the runs added for the analysis of the Fermi level (methods run: r²SCAN) used 19 vCPU-minutes.", "A calculation may also rest on runs that weren't added for it."]}}